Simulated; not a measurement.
{"title": "H(g) + H* → H₂(g), at a surface P atom on H-covered InP(001)-2×2", "sort": "abstraction by a radical", "process": "epitaxy on InP from the vapour, or its doping, pretreatment or contamination", "equation": "H(g) + H* → H₂(g)", "surface": "H-covered InP(001)-2×2: rows of P dimers. One atom of each dimer bears H. The site is a surface P atom. In the equation, * marks a group on the surface.", "molecules": ["atomic hydrogen"], "series": [{"series": "abstraction by a radical, as the reaction changes (crystal: InP; face: (001)-2×2; cover of the other sites: H; at a surface P atom)", "what_changes": "the reaction", "here": "H(g) + H* → H₂(g)"}, {"series": "abstraction by a radical, as the crystal changes (reaction: H(g) + H* → H₂(g); face: (001)-2×2; cover of the other sites: H; at a surface P atom)", "what_changes": "the crystal", "here": "InP"}], "method": {"slab": "The slab has 7 atomic layers, and was built at the bulk's r²SCAN+rVV10 lattice constants. Its lowest two layers are held, as is the underside's ending of H on three dangling bonds in four. The top's reconstruction and cover were chosen, and weren't tested against others. For this record DFT relaxed all but the 28 held atoms of the slab's 72 (In₂₄P₃₂H₁₆), in a periodic cell of 11.77 by 11.77 Å at 90° (1.39 nm²) that is 25 Å high.", "dft": "Plane-wave PAW DFT in our DFT code, with a cutoff of 510 eV (around which the plane waves fade out), a 2×2 mesh of k-points shifted from Γ by 0.5 and 0.5 of a step, Gaussian smearing of 0.02 eV and a dipole correction. Each gas is one molecule in a box, at the same cutoff. Structures were converged on r²SCAN+rVV10's own forces, to 0.03 eV/Å unless a doubt says otherwise, by our optimiser, in which a learned potential only chooses the next point. Each energy is then a single point with a search for lower electronic states, magnetic ones included. The values in HSE06-D3(BJ), rev-vdW-DF2 and RPBE are such single points on r²SCAN+rVV10's structures, and not those methods' own minima or saddles. RPBE has no dispersion term, so can put a state that dispersion binds, as it does a large adsorbed molecule, far too high.", "search": "Paths were searched with the potential PET-MAD (PET-MAD-S 1.6, learned from r²SCAN without spin), with D3(BJ) added. From 1 choice of reacting atoms it relaxed 240 poses with the bonds half made, tried to climb from 6 of them to saddles, and drove the bonds from 30 other starts, and found 30 paths, repeats included. One of the lowest paths was then tried in DFT. A lower path, or another reaction altogether, may exist. Any barrier between the gas and the path's start wasn't searched for in DFT.", "zero_point_terms": "They are harmonic, from the vibrations of 6 atoms at and around the reacting bonds, with all the others held. Each is for r²SCAN+rVV10's own states, and needn't suit a method whose value is between others.", "warnings": "The optimiser's points go through the program's interface for dynamics, which can warn of a trajectory's energy whenever the search jumps to an unrelated structure. A real change of electronic state at a given structure shows against its single point, and is then listed as a doubt."}, "known_errors": ["This sort of step missed our check against measurements. Against 3 measured activation energies for an H atom to take hydrogen from silicon or diamond, with zero-point terms added and the lowest of our mechanisms for each, r²SCAN+rVV10 was off by 0.15 eV on average (131% of their mean size), and too low in each. Most of that error is diamond's, as silicon has almost no barrier.", "In 94 random steps of this kind, a second search with two to four times the tries found a path more than 0.1 eV lower, or one with no barrier, in 6, where barriers averaged 1.0 eV. Six slower ones hadn't ended, and neither search can find a mechanism that wasn't among its routes.", "On our structures, mostly of non-metals, VASP's single points repeated 133 of r²SCAN+rVV10's barriers to 0.008 eV on average (1% of their mean size), and 159 reaction energies to 0.012 eV (1%). A finer k-mesh moved such values by under 0.01 eV on average (under 1%), and by 0.17 eV at most.", "Energies are electronic ones, extrapolated to no smearing, with no zero-point, thermal or entropy terms and no spin–orbit coupling. They hold for this slab and coverage, and the slab's size wasn't varied for this case."], "reacting_bonds": {"site_and_mechanism": "the radical bonds to the H atom", "bonds_to_form": ["H73–H71"], "bonds_to_break": ["P4–H71"]}, "outcome": "No barrier was found along this path. DFT followed it downhill to the reacted state. It starts 0.03 eV below the reactants apart, with the gas's nearest atom 2.5 Å from one of the surface's. The path's largest rise is from the path's end to the products apart.", "values": [{"quantity": "barrier from the path's start to its end", "definition": "No saddle was found, in r²SCAN+rVV10. The other methods didn't test that.", "eV": {"r²SCAN+rVV10": 0.0}}, {"quantity": "largest rise", "definition": "Each method's own largest rise from one state to a later one, between the reactants and the products, among the states that it calculated. In r²SCAN+rVV10 it's from the path's end to the products apart.", "eV": {"r²SCAN+rVV10": 0.08, "HSE06-D3(BJ)": 0.11, "rev-vdW-DF2": 0.08, "RPBE": 0.0}, "agreement": "The slab's 3 methods with dispersion span 0.03 eV.", "zero_point_term_to_add_eV": {"r²SCAN+rVV10": -0.06}}, {"quantity": "reaction energy", "definition": "The energy of the products apart less that of the reactants apart. It's negative where the step releases energy. The surface after was relaxed from this path's end, and may not be in its lowest form.", "eV": {"r²SCAN+rVV10": -1.35, "HSE06-D3(BJ)": -1.16, "rev-vdW-DF2": -1.5, "RPBE": -1.4}, "agreement": "The slab's 3 methods with dispersion agree on the sign, and span 0.34 eV, or 25% of r²SCAN+rVV10's value. RPBE, without dispersion, has the same sign as r²SCAN+rVV10.", "zero_point_term_to_add_eV": {"r²SCAN+rVV10": 0.04}}, {"quantity": "reaction energy before anything leaves", "definition": "The energy of the path's end less that of the reactants apart.", "eV": {"r²SCAN+rVV10": -1.42, "HSE06-D3(BJ)": -1.27, "rev-vdW-DF2": -1.57, "RPBE": -1.36}, "agreement": "The slab's 3 methods with dispersion agree on the sign, and span 0.30 eV, or 21% of r²SCAN+rVV10's value. RPBE, without dispersion, has the same sign as r²SCAN+rVV10.", "zero_point_term_to_add_eV": {"r²SCAN+rVV10": 0.11}}, {"quantity": "desorption energy of what leaves", "definition": "The energy of the products apart less that of the path's end. It includes the surface's relaxation afterwards, and no barrier to it was searched for.", "eV": {"r²SCAN+rVV10": 0.08, "HSE06-D3(BJ)": 0.11, "rev-vdW-DF2": 0.08, "RPBE": -0.04}, "agreement": "The slab's 3 methods with dispersion agree on the sign, and span 0.03 eV. RPBE, without dispersion, has the opposite sign to r²SCAN+rVV10.", "zero_point_term_to_add_eV": {"r²SCAN+rVV10": -0.06}}], "states": {"about": "All of these are r²SCAN+rVV10's, unless a key names another method. An atom's number is its place in the cell, and a bonded neighbour is any atom within about 1.3 times the sum of the covalent radii, which at a saddle can be a mere contact. Energies count from the surface before the step, with any arriving gas far away. Stiff vibrations are the harmonic ones above 1300 cm⁻¹, of the atoms around the reacting bonds alone. Bader's charges are left out where their basins were doubtful, and on a slab with covalent bonds between like atoms, where their signs can mislead. Löwdin's are on another scale, and are too positive by the electrons that their orbitals miss, as their mean shows. Atoms' moments are Hirshfeld's. A slab's gap and edges are those of the whole thin slab at its k-points, surface states and underside included, so they aren't the material's own. Those points omit Γ, so they can overstate even the slab's gap, and serve only to compare states. Where a molecule has no bound empty level, its LUMO is a state of its box. The dipole is the whole cell's, and is positive where its positive end is on top.", "in_order": [{"state": "the surface before the step", "is": "a minimum", "lengths_Å": {"P4–H71": 1.42}, "stiff_vibrations_per_cm": [2395], "bonded_neighbours_Å": {"P4": "H71 1.42, P5 2.24, In14 2.64, In12 2.64", "H71": "P4 1.42"}, "loewdin_charges_e": {"P4": 0.06, "H71": 0.06, "mean of all atoms": 0.03}, "gap_eV": {"r²SCAN+rVV10": 1.47, "HSE06-D3(BJ)": 1.91}, "band_edges_from_the_vacuum_eV": {"r²SCAN+rVV10": {"highest_filled": -5.06, "lowest_empty": -3.59}, "HSE06-D3(BJ)": {"highest_filled": -5.31, "lowest_empty": -3.4}}, "dipole_e_Å": -0.2}, {"state": "the arriving gas", "is": "an atom of H", "bonded_neighbours_Å": {"H73": "none"}, "loewdin_charges_e": {"H73": 0.0, "mean of all atoms": 0.0}, "moments_muB": {"molecule": 1.0, "H73": 1.0}}, {"state": "the path's start", "is": "no minimum, but the point from which DFT's free relaxation began, as the potential's search placed it", "energy_eV": -0.03, "lengths_Å": {"H73–H71": 2.5, "P4–H71": 1.42}}, {"state": "the path's end", "is": "a minimum", "energy_eV": -1.42, "lengths_Å": {"H73–H71": 0.75, "P4–H71": 3.02}, "stiff_vibrations_per_cm": [4324], "bonded_neighbours_Å": {"P4": "P5 2.14, In14 2.61, In12 2.61", "H71": "H73 0.75", "H73": "H71 0.75"}, "loewdin_charges_e": {"P4": -0.06, "H71": 0.03, "H73": 0.03, "mean of all atoms": 0.03}, "moments_muB": {"cell": 1.0, "P4": 0.46, "P5": 0.2}, "gap_eV": {"r²SCAN+rVV10": 0.65, "HSE06-D3(BJ)": 1.09}, "dipole_e_Å": -0.27}, {"state": "the surface after the step", "is": "a minimum", "bonded_neighbours_Å": {"P4": "P5 2.14, In14 2.61, In12 2.61"}, "loewdin_charges_e": {"P4": -0.06, "mean of all atoms": 0.03}, "moments_muB": {"cell": 1.0, "P4": 0.47, "P5": 0.2}, "gap_eV": {"r²SCAN+rVV10": 0.66, "HSE06-D3(BJ)": 1.1}, "band_edges_from_the_vacuum_eV": {"r²SCAN+rVV10": {"highest_filled": -5.1, "lowest_empty": -4.44}, "HSE06-D3(BJ)": {"highest_filled": -5.34, "lowest_empty": -4.24}}, "dipole_e_Å": -0.27}, {"state": "the leaving gas", "is": "a molecule of H₂", "lengths_Å": {"H73–H71": 0.74}, "stiff_vibrations_per_cm": [4432], "bonded_neighbours_Å": {"H71": "H73 0.74", "H73": "H71 0.74"}, "loewdin_charges_e": {"H71": 0.04, "H73": 0.04, "mean of all atoms": 0.04}, "homo_lumo_gap_eV": {"r²SCAN+rVV10": 10.91, "HSE06-D3(BJ)": 11.49}}]}, "structures": {"about": "Positions in Å of the reacting groups and the atoms that hold them, with the vacuum along +z. The slab is periodic in its plane, so two bonded atoms may be printed a cell apart. The minima and saddles are r²SCAN+rVV10's.", "the path's start": "P4 6.65 5.21 15.47; P5 5.10 6.78 15.82; In12 5.69 3.05 14.29; In14 8.80 6.19 14.28; H71 6.99 4.89 16.81; H73 7.27 4.41 19.24", "the path's end": "P4 6.66 5.21 15.47; P5 5.16 6.72 15.67; In12 5.69 3.06 14.32; In14 8.79 6.18 14.31; H71 8.32 3.07 16.82; H73 8.86 2.55 16.86"}, "run_times": ["relaxations with the learned potential PET-MAD and D3(BJ) (72 atoms): 21 s on 8 vCPUs (AMD EPYC).", "search for the step's paths with the learned potential PET-MAD and D3(BJ), 2 runs (73 atoms): 532 to 561 s each on 16 vCPUs (AMD EPYC, Intel Xeon).", "r²SCAN+rVV10 relaxation in our DFT code, with the learned potential PET-MAD choosing the steps, 3 runs (71 to 72 atoms): 37 to 311 s each on 16 vCPUs (AMD EPYC, Intel Xeon).", "r²SCAN+rVV10 single point in our DFT code, with a search for lower electronic states, 5 runs (71 to 73 atoms): 68 to 514 s each on 16 vCPUs (AMD EPYC, Intel Xeon).", "r²SCAN+rVV10 relaxation of a molecule in our DFT code, with the learned potential PET-MAD choosing the steps, 3 runs (1 to 2 atoms): 26 to 35 s each on 8 vCPUs (AMD EPYC, AMD EPYC 9755, Intel Xeon).", "r²SCAN+rVV10 single point of a molecule in our DFT code, with a search for lower electronic states, 3 runs (1 to 2 atoms): 34 to 59 s each on 8 vCPUs (AMD EPYC, AMD EPYC 9755, Intel Xeon).", "r²SCAN+rVV10 search for saddles and their ends in our DFT code, with the learned potential PET-MAD choosing the steps, 2 runs (73 atoms): 1,176 to 2,887 s each on 16 vCPUs (AMD EPYC, Intel Xeon).", "search for the lowest product with the learned potential PET-MAD and D3(BJ) (73 atoms): 56 s on 16 vCPUs (AMD EPYC).", "rev-vdW-DF2 single point of a molecule in our DFT code, with a search for lower electronic states, 3 runs (1 to 2 atoms): 10 to 21 s each on 8 vCPUs (AMD EPYC, AMD EPYC 9755).", "RPBE single point of a molecule in our DFT code, with a search for lower electronic states, 3 runs (1 to 2 atoms): 7 to 9 s each on 8 vCPUs (AMD EPYC, AMD EPYC 9755).", "HSE06-D3(BJ) single point of a molecule in our DFT code, with a search for lower electronic states, 3 runs (1 to 2 atoms): 8 to 17 s each on 8 vCPUs (AMD EPYC, AMD EPYC 9755).", "rev-vdW-DF2 single point in our DFT code, with a search for lower electronic states, 2 runs (71 to 72 atoms): 40 to 72 s each on 16 vCPUs (AMD EPYC).", "RPBE single point in our DFT code, with a search for lower electronic states, 2 runs (71 to 72 atoms): 34 to 92 s each on 16 vCPUs (AMD EPYC).", "HSE06-D3(BJ) single point in our DFT code, with a search for lower electronic states, 2 runs (71 to 72 atoms): 372 to 401 s each on 16 vCPUs (AMD EPYC).", "r²SCAN+rVV10 force constants by finite differences in our DFT code, 4 runs (71 to 73 atoms): 352 to 3,304 s each on 16 vCPUs (AMD EPYC, AMD EPYC 9755, Intel Xeon).", "r²SCAN+rVV10 force constants by finite differences in our DFT code, 3 runs (1 to 2 atoms): 24 to 54 s each on 8 vCPUs (AMD EPYC, AMD EPYC 9755).", "rev-vdW-DF2 single points on 2 structures in our DFT code, with a search for lower electronic states (73 atoms): 551 s on 16 vCPUs (Intel Xeon).", "RPBE single points on 2 structures in our DFT code, with a search for lower electronic states (73 atoms): 250 s on 16 vCPUs (AMD EPYC 9755).", "HSE06-D3(BJ) single points on 2 structures in our DFT code, with a search for lower electronic states (73 atoms): 1,614 s on 16 vCPUs (AMD EPYC 9755)."]}